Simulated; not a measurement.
{"step": "Si2Cl6* → 2 SiCl3*", "covered_by": "Si*, 12 in the cell, or 8.9 a nm²", "face": "Mo₃Si(110)", "about": "Part of a network of reactions for the thermal atomic layer deposition of Mo3Si on itself. The slab was cut from the crystal at rev-vdW-DF2's lattice (a = 4.891 Å), and is 6.7 Å thick, with its lowest 44% of atoms held and Si outermost. In rev-vdW-DF2 it had the lowest surface energy of 15 endings of 5 low-index faces that aren't polar, each in its smallest cell, at chemical potentials midway between those of the film's equilibria with its two neighbouring solids. In rev-vdW-DF2's tests of this slab with Cl, CO and an adatom, a finer k-mesh than the energies' moved an energy of adsorption by up to 0.008 eV (0.5%), a wider cell (where the site was the same) by 0.005 eV (0.3%), and more held layers by 0.05 eV (3.1%), where the percentages are of those energies' mean size.", "method": "Plane-wave PAW DFT in our DFT code. rev-vdW-DF2 made the structures and vibrations, from starts that learned potentials proposed, and r²SCAN+rVV10, optB88-vdW and RPBE are single points on those structures. optB88-vdW is close kin to rev-vdW-DF2, so their agreement shows little. RPBE has no dispersion, so it binds large fragments too weakly, to the slab and to each other. A star marks what is adsorbed. Energies are electronic, with no zero-point energy unless they say so. PET-MAD ran with D3 dispersion. The slab is Mo48Si24, with its lowest 32 atoms held, in a cell of 1.35 nm² by 27.5 Å, with a dipole correction. Its k-mesh is 2×2 shifted for structures and 3×3 shifted for energies, which are extrapolated from a Gaussian smearing of 0.2 eV. Each energy had a search for lower electronic states. rev-vdW-DF2's also tested for a magnet, and the other methods have spin only where it found one. In a bond or a structure the slab's atoms are marked (s) and the layer's (l), and z is from the slab's highest atom under the layer alone. Atoms count as bonded within 1.22 times the sum of their covalent radii plus 0.1 Å, and hollows of different stacking aren't told apart. Wavenumbers are with the slab held still, so by the reduced mass the stretch of a bond to one of its atoms is too low, by up to about half where that atom is much the lighter. The layer is held still too, so the stretch of a heavy atom's bond to one of its light atoms can be several times too low. The layer serves as the surface. Its atoms stay near their places in the lowest arrangement found in which all touch the slab, and none of the slab's moves by over about 1.8 Å. Each energy is taken against that layer alone. Whatever the equation names is added to the whole layer. Whether such a layer would form, or last at a process's temperature, isn't tested here. Each reactant and product is at its lowest found, in a cell of its own with the whole layer. But Si2Cl6* was sought by landing the free molecule, so a lower form may lie behind a barrier. A path may pass through such a form, and the values still count from the given one.", "the_layer_alone_in_rev-vdW-DF2": {"copies_by_their_bonds": {"Si to 3 Mo and 2 Si": 6, "Si to 2 Mo and 2 Si": 4, "Si to 3 Mo and 1 Si": 2}, "contacts_of_bonding_length_between_copies": {"Si–Si": 9}}, "search": "The learned potential PET-MAD began 36 scans and 80 guesses with the bonds half made, and refined the lowest. DFT tried 1 of its lowest paths, and a lower one may exist. Moves between sites are taken to be faster than the step.", "known_errors": ["Against 15 barriers of small molecules on Ru, Rh, Ir and NiAl, derived from measurements (three are those of functionals that match molecular beams, one of them RPBE), the mean absolute error was 0.41 eV (46% of the mean size) in rev-vdW-DF2, 0.50 (55%) in r²SCAN+rVV10, 0.35 (39%) in optB88-vdW and 0.16 (18%) in RPBE. On average rev-vdW-DF2 put the 7 from the gas 0.56 eV (77%) too low, the 5 splittings on the surface 0.29 eV (31%) too low and the 3 recombinations 0.28 eV (22%) too high. In rev-vdW-DF2, 29 differences between them of over 0.2 eV (0.87 on average) were 58% off, and 86% had the right sign. So rev-vdW-DF2 missed our pass mark (0.2 eV and 25%, with differences under 50% off and 85% right in sign). RPBE met it. Trends between faces are barely tested. No measured case had a halogen, a precursor or a large ligand, or was on Mo or a silicide.", "That check is of clean faces. Among spectators only two values were checked, water's binding among O on Ru and CO's barrier to burning among O on Rh (with 0.44 of a layer, against the measured 0.5), and the mean absolute error was 0.18 eV (20% of the mean size) in rev-vdW-DF2, 0.33 (37%) in r²SCAN+rVV10, 0.18 (21%) in optB88-vdW and 0.27 (30%) in RPBE. These are too few for a pass.", "A lower arrangement may exist. A fragment that is no step's reactant has seldom had such a start.", "Of 161 random states and tops on covered faces, a search twice as long from another seed found one lower by over 0.1 eV for 29 (18%), by 1.12 eV at most, and only a higher one for 25. It found one for 1 of the 2 that had none.", "In 14 random cases with no spin in the narrower cells, VASP's r²SCAN+rVV10 gave the saddles' heights over their two ends within 0.008 eV of this program's on average (1.0% of their mean size), and 0.04 eV at worst."], "outcome": "On the lowest proposed path DFT couldn't converge this step's saddle, so the barrier is only an estimate, which may be too high or too low. The top is no stationary point: DFT relaxed it with its reacting coordinates held where PET-MAD's path was highest, and with springs on any other bond within the adsorbate that was about to part. ", "in_rev-vdW-DF2": {"apart": {"Si2Cl6*": "no bond to the slab"}, "at_the_top": {"bonds_to_the_slab_Å": {"Si5–Si(l)": [2.59]}, "own_bonds_Å": {"Cl1–Si2": 2.08, "Si2–Cl3": 2.06, "Si2–Cl4": 2.1, "Si2–Si5": 2.4, "Si5–Cl6": 2.13, "Si5–Cl7": 2.21, "Si5–Cl8": 2.1}, "bader_charge_e": -0.46, "bader_charges_e": {"Cl1": -0.73, "Si2": 1.95, "Cl3": -0.71, "Cl4": -0.74, "Si5": 1.9, "Cl6": -0.7, "Cl7": -0.71, "Cl8": -0.72}, "work_function_eV": {"the_layer_alone": 4.97, "with_it": 5.83}, "wavenumbers_cm-1": "29i 12 24 32 45 58 67 75 98 105 119 146 159 176 187 201 236 272 359 410 476 509 512 549", "structure_Å": "Cl1 0.00 0.00 4.88; Si2 2.05 0.35 4.87; Cl3 2.63 0.83 6.78; Cl4 2.35 2.14 3.81; Si5 3.22 -1.57 4.02; Cl6 2.64 -2.49 5.85; Cl7 3.73 -3.56 3.22; Cl8 5.16 -0.77 4.11; Si(l) 2.68 -1.13 1.53"}}, "notes": ["Si2Cl6* is bound differently on the clean face (Cl to 1 Mo (×3)), so the two faces' values are of unlike states.", "Si2Cl6* is taken as it lands from the gas, with no full bond from its Si to the slab. A form with one may be much lower, and may be the one in which it lands on another face.", "The clean face's top is no saddle.", "In RPBE the reactant lies above the free molecule at this structure, so barriers and rates from that state mean little there."], "run_times": ["a search for a fragment's layers with the learned potential PET-MAD (104 atoms): 2,033 s on 16 vCPUs (AMD EPYC).", "anneals by molecular dynamics, and relaxations with a learned potential, and not DFT (84 atoms): 94 s on one shared H100.", "relaxations with a learned potential, and not DFT (84 atoms): 1 s on one shared H100.", "rev-vdW-DF2 relaxation of a slab in our DFT code, 4 runs (84 atoms): 54 to 101 s each on 16 vCPUs (AMD EPYC).", "rev-vdW-DF2 single point on a slab in our DFT code, with a search for lower electronic states, 4 runs (84 to 92 atoms): 39 to 492 s each on 16 vCPUs (AMD EPYC, Intel Xeon).", "a search for a fragment's poses with the learned potential PET-MAD (92 atoms): 624 s on 16 vCPUs (Intel Xeon).", "a search for a step's saddles with the learned potential PET-MAD (92 atoms): 5,313 s on 16 vCPUs (Intel Xeon).", "rev-vdW-DF2 search for a saddle and its ends in our DFT code, with the learned potential PET-MAD choosing the steps (92 atoms): 5,488 s on 16 vCPUs (Intel Xeon).", "r²SCAN+rVV10 single point on a slab in our DFT code, with a search for lower electronic states, 2 runs (84 to 92 atoms): 242 to 598 s each on 16 vCPUs (Intel Xeon).", "optB88-vdW single point on a slab in our DFT code, with a search for lower electronic states, 2 runs (84 to 92 atoms): 51 to 79 s each on 16 vCPUs (AMD EPYC, Intel Xeon).", "RPBE single point on a slab in our DFT code, with a search for lower electronic states, 2 runs (84 to 92 atoms): 39 to 71 s each on 16 vCPUs (AMD EPYC, Intel Xeon).", "rev-vdW-DF2 force constants of an adsorbate by finite differences in our DFT code, 2 runs (92 atoms): 596 to 1,678 s each on 16 vCPUs (Intel Xeon)."]}